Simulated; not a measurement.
{"series": "Core levels of the products of the adsorption of compounds of W on bare C54-TiSi₂(001)", "what_changes": "the ligands", "about": "These values are gathered from the members' own records, and the series may have further members that aren't given here. A pair of members is compared in the methods that have both. The methods disagree on it if two put it in opposite orders, each by more than any stated margin, and it's otherwise too close to tell if one is within that margin. Signs are counted likewise. A percentage is null where the mean size is within the margin. Agreement between methods doesn't show that they're right.", "quantities": [{"quantity": "W 4f7/2 binding energy from the Fermi level, in eV", "methods_and_checks": ["Plane-wave PAW DFT in VASP 6.6.1, as the difference of total energies with and without a core hole, corrected on a surface for the hole's periodic images. Each functional takes the same structure, which r²SCAN+rVV10 in our DFT code relaxed, mostly from a learned potential's proposal. Each element's binding energies are tied to one measured line, so the functionals' agreement on their size shows little, and it's their changes between members that test them. The runs have a frozen core, and on our test molecules r²SCAN's 2p shifts of Al, Si, P and S were on average 6 to 7% larger than all-electron PySCF's, by up to 0.6 eV, and some metals' were off by as large a share or more. A small shift whose initial- and final-state parts nearly cancel can be off by a larger one. A member with unlike atoms of an element gives the sort that its note names. Unless the quantity names an element, that atom can be of another element from one member to the next, as the one that binds comes first. Outside metals each face has its own zero, its vacuum level, so a change of binding energy between faces includes that of their potentials, and spectra wouldn't show it as it stands. Members can differ in their site and coverage, and their own records have the known errors."], "members": [{"member": "WCl5", "note": "4f7/2 of W in Cl4W, bonded to 4 Cl, and to 2 Si and 2 Ti of the surface; its own record has a doubt; its sort is unchecked against measurements", "r²SCAN": 31.69, "RPBE": 31.64, "PBEsol": 31.62}, {"member": "WF6", "note": "4f7/2 of W in F4W, bonded to 4 F, and to 2 Si of the surface; its sort is unchecked against measurements", "r²SCAN": 32.87, "RPBE": 32.8, "PBEsol": 32.77}, {"member": "WCl6", "note": "4f7/2 of W in Cl3W, bonded to 3 Cl, and to 2 Si and 2 Ti of the surface; its sort is unchecked against measurements", "r²SCAN": 31.45, "RPBE": 31.4, "PBEsol": 31.38}, {"member": "W(CO)6", "note": "4f7/2 of W in C6O5W, bonded to 6 C; its sort is unchecked against measurements", "r²SCAN": 31.74, "RPBE": 31.69, "PBEsol": 31.65}], "agreement": {"margin": 0.1, "all methods": {"on_each_member's_sign": {"agree": 4, "disagree": 0}, "on_each_pair's_order": {"agree": 5, "disagree": 0, "too_close_to_tell": 1}}, "RPBE against r²SCAN": {"on_each_member's_sign": {"agree": 4, "disagree": 0}, "on_each_pair's_order": {"agree": 5, "disagree": 0, "too_close_to_tell": 1}, "mean_difference": -0.055, "mean_absolute_difference_as_percent_of_the_mean_size": 0.2, "mean_absolute_difference_in_changes_between_members_as_percent_of_their_mean_size": 1.4}, "PBEsol against r²SCAN": {"on_each_member's_sign": {"agree": 4, "disagree": 0}, "on_each_pair's_order": {"agree": 5, "disagree": 0, "too_close_to_tell": 1}, "mean_difference": -0.0825, "mean_absolute_difference_as_percent_of_the_mean_size": 0.3, "mean_absolute_difference_in_changes_between_members_as_percent_of_their_mean_size": 2.6}}}, {"quantity": "Cl 2p3/2 binding energy from the Fermi level, in eV", "methods_and_checks": ["Plane-wave PAW DFT in VASP 6.6.1, as the difference of total energies with and without a core hole, corrected on a surface for the hole's periodic images. Each functional takes the same structure, which r²SCAN+rVV10 in our DFT code relaxed, mostly from a learned potential's proposal. Each element's binding energies are tied to one measured line, so the functionals' agreement on their size shows little, and it's their changes between members that test them. The runs have a frozen core, and on our test molecules r²SCAN's 2p shifts of Al, Si, P and S were on average 6 to 7% larger than all-electron PySCF's, by up to 0.6 eV, and some metals' were off by as large a share or more. A small shift whose initial- and final-state parts nearly cancel can be off by a larger one. A member with unlike atoms of an element gives the sort that its note names. Unless the quantity names an element, that atom can be of another element from one member to the next, as the one that binds comes first. Outside metals each face has its own zero, its vacuum level, so a change of binding energy between faces includes that of their potentials, and spectra wouldn't show it as it stands. Members can differ in their site and coverage, and their own records have the known errors."], "members": [{"member": "WCl5", "note": "2p3/2 of Cl, bonded to Ti of the surface; its sort is unchecked against measurements", "r²SCAN": 198.05, "RPBE": 198.09, "PBEsol": 198.13}, {"member": "WCl6", "note": "2p3/2 of Cl, bonded to Ti of the surface; its sort is unchecked against measurements", "r²SCAN": 197.86, "RPBE": 197.89, "PBEsol": 197.94}], "agreement": {"margin": 0.1, "all methods": {"on_each_member's_sign": {"agree": 2, "disagree": 0}, "on_each_pair's_order": {"agree": 1, "disagree": 0}}, "RPBE against r²SCAN": {"on_each_member's_sign": {"agree": 2, "disagree": 0}, "on_each_pair's_order": {"agree": 1, "disagree": 0}, "mean_difference": 0.035, "mean_absolute_difference_as_percent_of_the_mean_size": 0.0, "mean_absolute_difference_in_changes_between_members_as_percent_of_their_mean_size": 5.3}, "PBEsol against r²SCAN": {"on_each_member's_sign": {"agree": 2, "disagree": 0}, "on_each_pair's_order": {"agree": 1, "disagree": 0}, "mean_difference": 0.08, "mean_absolute_difference_as_percent_of_the_mean_size": 0.0, "mean_absolute_difference_in_changes_between_members_as_percent_of_their_mean_size": 0.0}}}, {"quantity": "shift of the named atom's line from the free molecule's, in eV", "methods_and_checks": ["Plane-wave PAW DFT in VASP 6.6.1, as the difference of total energies with and without a core hole, corrected on a surface for the hole's periodic images. Each functional takes the same structure, which r²SCAN+rVV10 in our DFT code relaxed, mostly from a learned potential's proposal. Each element's binding energies are tied to one measured line, so the functionals' agreement on their size shows little, and it's their changes between members that test them. The runs have a frozen core, and on our test molecules r²SCAN's 2p shifts of Al, Si, P and S were on average 6 to 7% larger than all-electron PySCF's, by up to 0.6 eV, and some metals' were off by as large a share or more. A small shift whose initial- and final-state parts nearly cancel can be off by a larger one. A member with unlike atoms of an element gives the sort that its note names. Unless the quantity names an element, that atom can be of another element from one member to the next, as the one that binds comes first. Outside metals each face has its own zero, its vacuum level, so a change of binding energy between faces includes that of their potentials, and spectra wouldn't show it as it stands. Members can differ in their site and coverage, and their own records have the known errors."], "members": [{"member": "WF6", "note": "4f7/2 of W in F4W, bonded to 4 F, and to 2 Si of the surface; counted from free WF6's W bonded to 6 F; its sort is unchecked against measurements", "r²SCAN": -9.24, "RPBE": -8.72, "PBEsol": -8.56}, {"member": "WCl6", "note": "4f7/2 of W in Cl3W, bonded to 3 Cl, and to 2 Si and 2 Ti of the surface; counted from free WCl6's W bonded to 6 Cl; its sort is unchecked against measurements", "r²SCAN": -7.96, "RPBE": -7.59, "PBEsol": -7.39}], "agreement": {"margin": 0.1, "all methods": {"on_each_member's_sign": {"agree": 2, "disagree": 0}, "on_each_pair's_order": {"agree": 1, "disagree": 0}}, "RPBE against r²SCAN": {"on_each_member's_sign": {"agree": 2, "disagree": 0}, "on_each_pair's_order": {"agree": 1, "disagree": 0}, "mean_difference": 0.445, "mean_absolute_difference_as_percent_of_the_mean_size": 5.2, "mean_absolute_difference_in_changes_between_members_as_percent_of_their_mean_size": 11.7}, "PBEsol against r²SCAN": {"on_each_member's_sign": {"agree": 2, "disagree": 0}, "on_each_pair's_order": {"agree": 1, "disagree": 0}, "mean_difference": 0.625, "mean_absolute_difference_as_percent_of_the_mean_size": 7.3, "mean_absolute_difference_in_changes_between_members_as_percent_of_their_mean_size": 8.6}}}, {"quantity": "shift from the substrate's own line, of a surface atom that the species has changed, in eV", "methods_and_checks": ["Plane-wave PAW DFT in VASP 6.6.1, as the difference of total energies with and without a core hole, corrected on a surface for the hole's periodic images. Each functional takes the same structure, which r²SCAN+rVV10 in our DFT code relaxed, mostly from a learned potential's proposal. Each element's binding energies are tied to one measured line, so the functionals' agreement on their size shows little, and it's their changes between members that test them. The runs have a frozen core, and on our test molecules r²SCAN's 2p shifts of Al, Si, P and S were on average 6 to 7% larger than all-electron PySCF's, by up to 0.6 eV, and some metals' were off by as large a share or more. A small shift whose initial- and final-state parts nearly cancel can be off by a larger one. A member with unlike atoms of an element gives the sort that its note names. Unless the quantity names an element, that atom can be of another element from one member to the next, as the one that binds comes first. Outside metals each face has its own zero, its vacuum level, so a change of binding energy between faces includes that of their potentials, and spectra wouldn't show it as it stands. Members can differ in their site and coverage, and their own records have the known errors."], "members": [{"member": "WF6", "note": "2p3/2 of surface Ti bonded to 7 Si, and to F of the species; its sort is unchecked against measurements", "r²SCAN": 0.97, "RPBE": 0.92, "PBEsol": 0.92}, {"member": "WCl6", "note": "2p3/2 of surface Ti bonded to 8 Si, and to Cl of the species; its sort is unchecked against measurements", "r²SCAN": 0.89, "RPBE": 0.82, "PBEsol": 0.82}, {"member": "W(CO)6", "note": "2p3/2 of surface Ti bonded to 7 Si, and to O of the species; its sort is unchecked against measurements", "r²SCAN": 0.47, "RPBE": 0.45, "PBEsol": 0.45}], "agreement": {"margin": 0.1, "all methods": {"on_each_member's_sign": {"agree": 3, "disagree": 0}, "on_each_pair's_order": {"agree": 2, "disagree": 0, "too_close_to_tell": 1}}, "RPBE against r²SCAN": {"on_each_member's_sign": {"agree": 3, "disagree": 0}, "on_each_pair's_order": {"agree": 2, "disagree": 0, "too_close_to_tell": 1}, "mean_difference": -0.0467, "mean_absolute_difference_as_percent_of_the_mean_size": 6.0, "mean_absolute_difference_in_changes_between_members_as_percent_of_their_mean_size": 10.0}, "PBEsol against r²SCAN": {"on_each_member's_sign": {"agree": 3, "disagree": 0}, "on_each_pair's_order": {"agree": 2, "disagree": 0, "too_close_to_tell": 1}, "mean_difference": -0.0467, "mean_absolute_difference_as_percent_of_the_mean_size": 6.0, "mean_absolute_difference_in_changes_between_members_as_percent_of_their_mean_size": 10.0}}}]}